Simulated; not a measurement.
{"formula": "Pb4FeSb3O13", "space_group": "R3m", "property": "relaxed structure and formation energy", "method": {"name": "r²SCAN+U (U = 2.5 eV on Fe)", "program": "dft", "known_error": "On oxides and halides with a U in our tests, it missed measured formation enthalpies by 0.03 eV per atom and volumes by 1% on average. Its competing phases and elements may have used any of our builds. Put on one zero, their energies agreed within 0.13 meV per atom in nine of ten, but about one magnetic run in fifty ended in another state."}, "notes": ["A learned potential took the relaxation's first steps, and DFT finished it. No distortion of lower symmetry was looked for, except any that an order of spins or orbitals brings, so the crystal may be unstable against one.", "The values with spin–orbit coupling rest on a further run, with no atom moved and the spins started along c. All the others leave it out. In our tests on four compounds of Pb, formation energies lay 0.12 eV per atom below measured enthalpies on average without the coupling, and 0.03 below with it.", "The hull is built from a list of measured and predicted phases of these elements, in the same method. Most of those were relaxed by a learned potential and then loosely by DFT, which in a few left the potential's cell as it was.", "The energies of the metals with a U, and of O₂, F₂ and Cl₂, each have a shift that is fitted to measured formation enthalpies.", "A label such as Pb1 counts that element's sites, in the structure's order.", "The formation energy is relative to fcc Pb, Fe's fitted energy, rhombohedral Sb and O₂'s fitted energy.", "Our list of phases has no other structure of this formula, so none was compared.", "Its gap is called direct or indirect in the zone of the magnetic cell, which is twice as large as the crystal's primitive cell and folds its bands.", "In our tests on oxides, the gap in r²SCAN with a U missed measured ones by 0.5 eV on average, and was about as often too wide as too narrow.", "With spin–orbit coupling a gap in r²SCAN+U is usually too narrow, so it needn't be nearer the real one than the gap without.", "r²SCAN+U can choose the wrong magnetic order, or give one to a crystal that really has none."], "caution": "Some of these results are doubtful; see the notes after them.", "structure": {"cell": {"a": 7.457, "c": 18.097}, "sites": [["Pb", "3a", 0, 0, 0], ["Pb", "9b", 0.1649, 0.8351, 0.8365], ["Fe", "3a", 0, 0, 0.5014], ["Sb", "9b", 0.1662, 0.8338, 0.3359], ["O", "3a", 0, 0, 0.1256], ["O", "9b", 0.132, 0.868, 0.4409], ["O", "9b", 0.132, 0.868, 0.6919], ["O", "9b", 0.1986, 0.8014, 0.2301], ["O", "9b", 0.2027, 0.7973, 0.981]], "relaxed_in": "r²SCAN+U (U = 2.5 eV on Fe)", "before_relaxation": {"source": "a calculated one from the Alexandria database", "space_group": "R3m", "cell": {"a": 7.549, "c": 18.293}, "sites": [["Pb", "3a", 0, 0, 0], ["Pb", "9b", 0.1652, 0.8348, 0.8361], ["Fe", "3a", 0, 0, 0.5015], ["Sb", "9b", 0.1663, 0.8337, 0.3358], ["O", "3a", 0, 0, 0.1258], ["O", "9b", 0.1322, 0.8678, 0.4411], ["O", "9b", 0.1326, 0.8674, 0.6923], ["O", "9b", 0.199, 0.801, 0.2297], ["O", "9b", 0.2019, 0.7981, 0.98]]}}, "values": {"formation_energy_eV_per_atom": -1.621, "energy_above_hull_meV_per_atom": 0, "band_gap_eV": 1.68, "gap_is_direct": false, "least_direct_gap_eV": 1.71, "density_g_per_cm3": 8.33, "volume_Å3_per_atom": 13.83, "magnetic_order": "antiferromagnetic", "kind_of_order_is_decided_in_this_method": true, "net_moment_μB_per_formula_unit": 0.0, "formation_energy_with_spin_orbit_eV_per_atom": -1.556, "band_gap_with_spin_orbit_eV": 1.55, "dimensions_of_bonding": 3, "is_polar": true, "nearest_neighbours_Å": {"Sb–O": 1.95, "Fe–O": 2.03, "Pb–O": 2.27}, "neighbours": {"Pb1 and Pb2": "7 O (1 at 2.27 to 2.32 and 6 at 2.63 to 2.66 Å)", "Fe": "6 O (3 at 2.03 and 3 at 2.07 Å) [FeO₆ octahedron, angles 87 to 94°]", "Sb": "6 O at 1.95 to 2.01 Å [SbO₆ octahedron, angles 86 to 94°]", "O1": "4 Pb (1 at 2.27 and 3 at 2.32 Å)", "O2 and O4": "1 Sb at 1.95 to 1.96 Å, 1 Fe at 2.03 to 2.07 Å (Sb–O–Fe 135 to 136°) and 2 Pb at 2.63 to 2.65 Å", "O3 and O5": "2 Sb at 2.00 to 2.01 Å (136 to 137° apart) and 2 Pb at 2.64 to 2.66 Å"}, "shortest_distances_of_other_pairs_Å": {"Pb–Pb": 3.65, "Fe–Sb": 3.69, "Pb–Sb": 3.7, "Sb–Sb": 3.72, "Pb–Fe": 3.73}, "lowest_mixture_of_other_formulas": [{"formula": "Pb14Sb10O39", "space_group": "Amm2", "share_of_atoms": 0.833, "formation_energy_eV_per_atom": -1.575, "structure_is_by_analogy": true}, {"formula": "Fe2O3", "space_group": "R-3c", "share_of_atoms": 0.119, "formation_energy_eV_per_atom": -1.703, "structure_is_from": "the Materials Project"}, {"formula": "PbSb2O6", "space_group": "P-31m", "share_of_atoms": 0.048, "formation_energy_eV_per_atom": -1.651, "structure_is_from": "the Materials Project"}], "energy_above_that_mixture_meV_per_atom": -27}, "notes_on_the_results": {"notes": ["Through its 7 O, Pb1 shares edges with 3 Pb and 6 Sb, and corners with 3 Pb. Through its 7 O, Pb2 shares edges with 3 Pb, 2 Fe and 4 Sb, and corners with 3 Pb. Through its 6 O, Fe shares edges with 6 Pb, and corners with 6 Sb. Through its 6 O, Sb shares edges with 6 Pb, and corners with 2 Fe and 4 Sb (Sb–O–Sb 136 to 137°).", "The relaxed crystal is itself among the listed phases, one from Alexandria.", "Occupations of the d shells' natural orbitals, out of 1 for each spin, with U = 2.5 eV on Fe: Fe, majority 1.00 × 3, 0.99 × 2 and minority 0.24 × 2, 0.09 × 2, 0.07.", "Its band edges weren't searched for again with spin–orbit coupling, so its gap with that may be too wide."]}, "run_times": {"relaxation_and_ground_state": ["The learned potential PET-OMat, first guess at the structure, which DFT may not use (21 atoms): 11 s on 4 vCPUs (AMD EPYC).", "r²SCAN+U single point, 5 runs (21 atoms, spin-polarised): from 17 s (3×3×3 k-mesh) to 60 s (4×4×4 k-mesh, light settings) on 4 vCPUs, summing to 3.6 min.", "r²SCAN+U single point, 3 runs (42 atoms, spin-polarised, light settings): from 12 s (25 k-points) to 48 s (32 k-points) on 16 vCPUs, summing to 77 s.", "r²SCAN+U relaxation, 4 runs (spin-polarised): from 20 s (21 atoms, 3×3×3 k-mesh, 7 steps) to 48 s (42 atoms, 64 k-points, 2 steps) on 16 vCPUs, summing to 1.8 min.", "r²SCAN+U single point (21 atoms, 3×3×3 k-mesh, light settings): 29 s on 4 vCPUs (Intel Xeon).", "r²SCAN+U single point with band energies, 3 runs (42 atoms, spin-polarised): from 24 s (12 k-points, bands at 12 k-points) to 2.0 min (64 k-points, bands at 53 k-points) on 16 vCPUs, summing to 3.5 min.", "r²SCAN+U+SOC single point with band energies (42 atoms, 12 k-points, bands at 12 k-points): 56 s on 16 vCPUs (AMD EPYC).", "Together these used 2.3 vCPU-hours."]}}